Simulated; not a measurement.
{"formula": "(UO2)2(C2O4)(OH)2·2H2O", "space_group": "P-1", "property": "dielectric response", "method": {"name": "r²SCAN perturbation theory for the field, and r²SCAN+rVV10 finite displacements for the vibrations, at 0 K", "program": "dft", "known_error": "In our tests against measurements, in r²SCAN, electronic permittivities under 5, in transition metals' compounds, were typically 10% off (4 crystals), and static ones under 20 were 4% off (85, mostly measured at room temperature), but no tested crystal was molecular or hydrogen-bonded or had Pa or a heavier actinide."}, "notes": ["Harmonic stretches of bonds to H lie several per cent above the real ones.", "Any group that turns in the real crystal, and would add to the static permittivity, is held here in one orientation.", "The indices and the reflectance, at normal incidence, hold well below the gap and above the vibrations, and the polarisability is by Clausius and Mossotti's relation. A single permittivity is a mean over directions, and the single index and the reflectance follow from the mean electronic permittivity. The principal indices are listed lowest first, and the birefringence is their spread.", "Tensors have x along a and y in the plane of a and b, and a Born tensor is that of the atom at its site's listed position, with a row for each direction of the field. An element's sites are numbered in the structure's order.", "The listed frequencies are harmonic, at Γ and transverse, with each degenerate set given once. Stability away from Γ wasn't calculated.", "The values leave out spin–orbit coupling.", "The remaining notes are on the crystal's structure and ground state.", "Where empty 5f levels set the gap, that in r²SCAN+rVV10 can be far narrower than a hybrid functional's, and we haven't tested it against measurement.", "With spin–orbit coupling a gap in r²SCAN+rVV10 is usually too narrow, so it needn't be nearer the real one than the gap without."], "structure": {"cell": {"a": 5.465, "b": 6.027, "c": 7.703, "alpha": 85.43, "beta": 90.59, "gamma": 83.55}, "sites": [["U", "2i", 0.1363, 0.1539, 0.297], ["H", "2i", 0.0304, 0.647, 0.3149], ["H", "2i", 0.1453, 0.3984, 0.8478], ["H", "2i", 0.2955, 0.7498, 0.4993], ["C", "2i", 0.476, 0.1156, 0.9511], ["O", "2i", 0.0221, 0.467, 0.7601], ["O", "2i", 0.1151, 0.9165, 0.8276], ["O", "2i", 0.1251, 0.8038, 0.4651], ["O", "2i", 0.3282, 0.2576, 0.0205], ["O", "2i", 0.3797, 0.2402, 0.4232], ["O", "2i", 0.4165, 0.854, 0.189]], "relaxed_in": "r²SCAN+rVV10", "starting_structure": "a measured one from the Crystallography Open Database"}, "values": {"static_permittivity": 6.39, "electronic_permittivity": 3.01, "ionic_permittivity": 3.38, "refractive_index": 1.73, "principal_refractive_indices": [1.641, 1.687, 1.864], "birefringence": 0.223, "reflectance_below_the_gap": 0.072, "electronic_polarisability_Å3_per_formula_unit": 24.0, "static_permittivity_tensor": [[5.92, -0.43, -1.98], [-0.43, 5.4, 0.35], [-1.98, 0.35, 7.84]], "electronic_permittivity_tensor": [[3.06, -0.11, -0.28], [-0.11, 2.73, 0.12], [-0.28, 0.12, 3.23]], "born_charges_e": [{"site": "U", "mean": 5.06, "tensor": [[5.39, 0.17, -0.22], [0.16, 4.3, 0.22], [-0.3, 0.26, 5.49]]}, {"site": "H1", "mean": 0.74, "tensor": [[0.36, 0.25, 0.1], [0.53, 1.02, 0.79], [0.21, 0.51, 0.82]]}, {"site": "H2", "mean": 0.67, "tensor": [[0.69, -0.2, 0.46], [-0.47, 0.51, -0.59], [0.38, -0.24, 0.81]]}, {"site": "H3", "mean": 0.6, "tensor": [[1.03, -0.04, 0.21], [-0.01, 0.36, -0.01], [0.25, 0, 0.4]]}, {"site": "C", "mean": 1.92, "tensor": [[2.1, -0.75, -1.32], [-0.68, 1.26, 0.72], [-1.21, 0.72, 2.41]]}, {"site": "O1", "mean": -1.38, "tensor": [[-0.85, 0.23, -0.27], [0.28, -2.12, 0.15], [-0.28, -0.04, -1.16]]}, {"site": "O2", "mean": -1.27, "tensor": [[-1.94, -0.49, -0.89], [-0.35, -0.66, -0.26], [-0.84, -0.3, -1.21]]}, {"site": "O3", "mean": -1.73, "tensor": [[-1.5, -0.11, 0.73], [-0.16, -1.57, 0], [0.59, 0.33, -2.12]]}, {"site": "O4", "mean": -1.69, "tensor": [[-1.63, 0.87, 0.81], [0.7, -1.31, -0.14], [0.97, -0.51, -2.13]]}, {"site": "O5", "mean": -1.36, "tensor": [[-2.08, -0.45, -0.83], [-0.51, -0.79, -0.37], [-0.9, -0.35, -1.2]]}, {"site": "O6", "mean": -1.56, "tensor": [[-1.59, 0.52, 1.23], [0.53, -1.0, -0.52], [1.12, -0.38, -2.11]]}], "infrared_active_frequencies_cm-1": [104, 118, 142, 146, 175, 202, 214, 225, 233, 246, 267, 353, 364, 415, 436, 494, 607, 667, 781, 792, 825, 856, 884, 915, 1344, 1615, 1645, 3107, 3379, 3535], "permittivity_that_each_adds": [0.08, 0.26, 0.18, 0.29, 0.03, 0.02, 0.08, 0.1, 0.23, 0.71, 0.4, 0.11, 0.12, 0.04, 0.01, 0.09, 0.06, 0.07, 0.02, 0.05, 0.02, 0.01, 0.04, 0.13, 0.01, 0.01, 0.1, 0.04, 0.03, 0.01], "other_optical_frequencies_cm-1": [66, 72, 117, 122, 131, 141, 156, 174, 235, 243, 249, 252, 285, 331, 403, 442, 508, 599, 632, 704, 798, 828, 845, 861, 880, 933, 935, 1480, 1615, 1629, 3101, 3378, 3537], "highest_polar_longitudinal_frequency_cm-1": 3561}, "ground_state": {"method": "r²SCAN+rVV10", "program": "dft", "energy_above_hull_meV_per_atom": 43, "magnetic_order": "none"}, "notes_on_the_results": {"notes": ["Of the 3.38 that the ions add to the mean permittivity, 0.71 comes from the vibration at 246 cm⁻¹ (kinetic energy 72% O, 15% C and 12% U), 0.40 from that at 267 cm⁻¹ (80% O and 12% U) and 0.29 from that at 146 cm⁻¹ (85% O). The lowest vibration that adds 0.1 or more is at 118 cm⁻¹ (89% O), and adds 0.26. The polar vibrations' mean frequency, weighted by what each adds and taken over inverse squares, is 216 cm⁻¹. That leaves out those under 118 cm⁻¹, which together add only 0.08.", "The lowest optical vibration's kinetic energy is 75% U and 25% O, and the highest one's 94% H.", "The structure's symmetry forbids piezoelectricity."]}, "run_times": {"this_property": ["r²SCAN+rVV10 finite-difference Γ-point phonons with their ground state (22 atoms, 60 k-points): 13 min on 16 vCPUs (AMD EPYC).", "r²SCAN DFPT permittivity and Born charges with their ground state (22 atoms, 60 k-points, 96-point k-mesh for the field's response in a reduced basis, 192-point k-mesh for the sum of the electric susceptibility): 5.3 min on 16 vCPUs (Intel Xeon).", "Together these used 4.9 vCPU-hours."]}}